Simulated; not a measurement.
{"formula": "Rb2CaYbBi2", "space_group": "P-4m2", "property": "orbital make-up of the electronic states", "method": {"name": "r²SCAN+rVV10, with Löwdin's projections of the states", "program": "our DFT code", "known_error": "In our tests on 61 crystals, our DFT code and VASP agreed within 0.05 eV on a centre and 1 point on a share nine times in ten, but another choice of orbitals often changes a share by 10 to 60% of itself, and typically moves a centre by 0.1 eV, or by 0.3 for an early metal's d and 0.7 for a metal's p."}, "notes": ["Our DFT code projects the states on free atoms' orbitals, made orthogonal by Löwdin's method, and our own script averages over energy, so counts and shares are approximate.", "A shell's centre is the mean energy of the middle 80% of its filled states, over all its element's atoms, and its marks are the means around their 10% and 90% points. Its count includes its share of the bonds, so a formally empty shell has one too.", "Energies are from the valence-band top, and states are counted down to −12 eV, or −17 for Rb 4p, Yb 5d, Bi 6s and Bi 6p. A shell may have gaps between its marks, so its centre is a mean and needn't be a level. Weight in a distant band can pull a mark far out, and the centre too.", "The shares of the highest filled and the lowest empty state are means over any states that are degenerate with them. Those within 0.3 eV can differ, since a flatter band nearby can outweigh that state.", "The empty d shell of Ca is projected on for the shares, and not for the counts.", "The d shells of Ca and Yb are wide enough to take in part of the neighbours' states, so their weight in the filled states can be too high.", "These states are calculated without spin–orbit coupling, which would split Bi 6p, Rb 4p and Yb 4f, and could mix or swap the make-up of the band edges.", "The remaining notes are on the crystal's structure and ground state.", "r²SCAN binds trivalent Yb too weakly, by about 0.6 eV for each Yb atom beyond its usual error, and divalent YbCl₂ by 0.4, in our tests against measurement.", "r²SCAN puts ytterbium's filled 4f states too high, so the real gap may be much wider than r²SCAN's.", "With spin–orbit coupling a gap in r²SCAN+rVV10 is usually too narrow, so it needn't be nearer the real one than the gap without."], "caution": "Some of these results are doubtful; see the notes after them.", "structure": {"cell": {"a": 5.388, "c": 8.619}, "sites": [["Rb", "2g", 0, 0.5, 0.3636], ["Ca", "1a", 0, 0, 0], ["Yb", "1b", 0.5, 0.5, 0], ["Bi", "2g", 0, 0.5, 0.799]], "relaxed_in": "r²SCAN+rVV10", "starting_structure": "a calculated one from the Open Quantum Materials Database"}, "values": {"filled_shells": {"Rb 4p": {"electrons_per_atom": 6.0, "centre_eV": -13.16, "lower_mark_eV": -13.2, "upper_mark_eV": -13.1}, "Yb 5d": {"electrons_per_atom": 1.5, "centre_eV": null, "lower_mark_eV": null, "upper_mark_eV": -1.7}, "Yb 4f": {"electrons_per_atom": 13.9, "centre_eV": -0.03, "lower_mark_eV": -0.1, "upper_mark_eV": 0.0}, "Bi 6s": {"electrons_per_atom": 1.7, "centre_eV": -10.7, "lower_mark_eV": -10.9, "upper_mark_eV": -10.5}, "Bi 6p": {"electrons_per_atom": 4.5, "centre_eV": -2.1, "lower_mark_eV": -3.2, "upper_mark_eV": -1.7}}, "shares_within_0.3_eV_of_the_valence_band_top_percent": {"Yb 4f": 99, "the rest": 1}, "shares_within_0.3_eV_of_the_conduction_band_bottom_percent": {"Yb 4f": 25, "Bi 6s": 14, "Yb 5d": 8, "Ca 3d": 5, "Bi 6p": 3, "the rest": 44}, "shares_of_the_highest_filled_state_percent": {"Yb 4f": 98, "Bi 6p": 1}, "shares_of_the_lowest_empty_state_percent": {"Yb 4f": 66, "Bi 6s": 9, "Yb 5d": 1, "the rest": 23}}, "ground_state": {"method": "r²SCAN+rVV10", "program": "our DFT code", "energy_above_hull_meV_per_atom": 1, "magnetic_order": "none"}, "notes_on_the_results": {"notes": ["Part of Yb 5d lies far down, among the s bands, which pull its lower mark down to −10.7 eV, and can pull its centre too, which comes out at −3.53 eV, so neither is given as a value.", "The highest energy at which Rb 4p holds most of the states is −13.06 eV, and the next band begins 2.05 eV above that.", "The rest of the states lies in shells that aren't named, such as most elements' outer s, or in no orbital, as between the atoms. At the conduction-band bottom it is so large that the named shells are a poor description. Most metals' empty p shells aren't projected on, so their neighbours' counts and shares take in part of that weight.", "The remaining notes are on the crystal's structure and ground state.", "Spin–orbit coupling takes the ground state's density of states at the Fermi level from 0.00 to 2.65 per eV per atom."]}, "run_times": {"this_property": ["Our DFT code, r²SCAN+rVV10 single point with density of states, 2 runs (6 atoms, 144 k-points, 847-point k-mesh for the density of states): 15 to 36 s each on 16 vCPUs.", "Of these, the runs added for the analysis of the shells (methods run: r²SCAN+rVV10) used 9.6 vCPU-minutes.", "Of these, the runs added for the analysis of the band edges (methods run: r²SCAN+rVV10) used 4.0 vCPU-minutes.", "A calculation may also rest on runs that weren't added for it."]}}